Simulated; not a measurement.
{"material": "amorphous SiO₂/largely crystalline HfO₂ with an oxide layer of 50% B and 50% Ce", "family": "dipole layers between amorphous silica and largely crystalline hafnia", "design": {"dopant": "B", "codopant": "Ce", "share": 50}, "added_cations_1e14_per_cm2": {"B": 3.63, "Ce": 3.63}, "method": "Learned potentials made this structure. NEP89 quenched the two films, and PET-MAD relaxed them, and then, with every mass set to 25 u, melted the middle of the stack at 5000 K, held it at 3200 K for 4.5 ps, cooled it to 1400 K in 9 ps and then to 100 K, and relaxed it. r²SCAN at 500 eV (PAW, Γ point, dipole correction) then relaxed it for up to 12 steps, towards 0.12 eV/Å. Atoms tagged 0 stayed where the potentials put them, and those tagged 2 moved as one body. The undoped stacks' and crystalline oxides' values were calculated beforehand in the DFT code, with the same PAW files. A threshold shift is the vacuum step of a blank, which is the same stack with a layer of HfO₂, less this stack's.", "check_against_measurements": "This method missed its check: for six elements, differences between mean shifts were 0.32 V off, where 0.25 was allowed and predicting no change gives 0.44. That supports a large change's direction, and not its size. The other quantities are unchecked. No measured shift was compared for B. No measured shift was compared for Ce.", "limits": "There is no silicon channel, gate metal or fixed charge, and the layer was put at the interface by hand. The potentials have no explicit long-range electrostatics. PET-MAD's energies favour large dipoles more than r²SCAN's do, so it probably exaggerates differences between layers. The slab's free faces can set its gap. The melt's height is fixed by an assumed volume for each oxide, which the added thickness mostly repeats.", "note": "This is one small glass. Its step scatters from glass to glass by 0.6 to 1.2 V, depending on the layer, so only the mean of many is a prediction. A state's shares are as the DFT code divides it among the atoms, and another division would give other shares.", "zero_of_the_shifts": "The blank only adds HfO₂ to HfO₂, which should shift nothing, yet its vacuum step lies 0.26 ± 0.05 V from that of the stack with no layer, for an unknown cause. So the zero of these shifts is unsure by about that much, and those from the blank were mostly more negative than the measured ones.", "threshold_shift_of_all_cells_V": {"mean": -0.518, "standard_error": 0.064, "cells": 124, "mean_from_the_stack_with_no_layer": -0.257}, "r2SCAN": {"vacuum_step_hafnia_less_silica_eV": -1.623, "slab_gap_eV": 1.507, "highest_filled_state_shares": {"Si": 0.0, "O": 0.93, "Hf": 0.02, "Ce": 0.03, "B": 0.02}, "lowest_empty_state_shares": {"Si": 0.0, "O": 0.03, "Hf": 0.0, "Ce": 0.96, "B": 0.0}, "threshold_shift_V": -0.16, "largest_force_left_eV_per_angstrom": 0.107, "dopants": {"B": {"effective_coordination_number": 2.93, "oxygen_bond_angstrom": 1.377, "share_of_its_oxygens_on_Si": 0.2, "share_of_its_oxygens_on_Hf": 0.2}, "Ce": {"effective_coordination_number": 4.24, "oxygen_bond_angstrom": 2.187, "share_of_its_oxygens_on_Si": 0.44, "share_of_its_oxygens_on_Hf": 0.39}}, "Si_O_Si_bridges": 42, "oxygens_on_one_Si": 12, "O_O_bonds": 0}, "structure_from_the_learned_potentials": {"cell_angstrom": [10.5, 10.5, 29.0], "elements": "Si Si Si O O Si O Si O O O O O Si O Si O Si O O O Si O O Si O O O O O Si Si Si O Si Si O Si O O O O Si O Si O O O O O Si Si O O O Si Si O O O Si O O Si O O O O O O O O O O Hf O Hf Hf Hf O O Hf O O O O O O Hf Hf O Hf Hf O O Hf Hf O O Hf Hf Hf O O O Hf O Hf O Hf Hf O O O O O Hf O O Hf O O O O O O O O O O Hf O O O O O Hf O O Hf O O O Hf O Ce O Ce O O O B O B B O O O B O Ce O O O Ce O", "tags": "0111111110000101010111011111001000110011111001111100000000010000100101112111222211211221122121221212212121112212111211221111212112112221212222211111111111111111111111", "positions_angstrom": [[6.223, 4.49, 6.475], [6.134, 4.314, 9.551], [8.392, 2.54, 10.355], [4.076, 2.931, 12.218], [7.041, 3.391, 14.688], [1.275, 5.622, 10.618], [1.042, 4.916, 9.181], [9.754, 1.921, 16.678], [9.074, 0.929, 15.607], [4.187, 0.811, 5.824], [7.568, 8.087, 5.926], [6.368, 3.982, 8.003], [7.666, 4.291, 5.727], [5.103, 7.141, 12.443], [9.73, 7.758, 7.407], [4.521, 1.401, 11.966], [4.166, 2.169, 8.018], [7.408, 0.618, 12.094], [9.373, 4.705, 7.661], [8.541, 1.736, 11.762], [3.607, 0.354, 12.779], [2.927, 9.394, 12.528], [4.89, 8.663, 6.279], [10.4, 5.833, 11.448], [8.215, 4.206, 15.4], [6.86, 5.708, 9.78], [7.962, 7.744, 10.682], [7.056, 10.36, 10.71], [3.679, 10.112, 8.118], [10.27, 10.38, 7.135], [7.495, 0.144, 9.166], [9.988, 9.17, 8.148], [6.169, 7.696, 6.735], [6.127, 0.39, 8.3], [6.642, 7.292, 9.876], [3.907, 4.404, 11.547], [9.416, 6.224, 5.377], [9.2, 7.764, 5.872], [9.641, 3.474, 10.029], [2.331, 4.708, 11.433], [3.953, 8.192, 12.885], [10.49, 8.634, 11.199], [1.34, 8.565, 10.289], [8.571, 9.499, 8.826], [10.389, 3.931, 8.674], [5.408, 7.582, 10.886], [8.336, 1.522, 9.102], [6.945, 3.25, 10.463], [1.935, 7.058, 10.272], [8.078, 10.098, 13.184], [9.216, 4.729, 6.031], [3.746, 9.859, 6.498], [6.428, 7.874, 8.358], [5.076, 3.48, 5.869], [2.205, 9.547, 5.957], [0.645, 10.102, 5.801], [0.906, 2.618, 6.132], [0.977, 9.071, 8.769], [0.717, 1.18, 5.329], [4.605, 4.351, 10.066], [3.995, 2.358, 6.398], [5.842, 6.102, 6.436], [2.51, 2.918, 6.006], [4.596, 0.791, 8.781], [4.504, 1.04, 10.37], [0.59, 2.769, 7.752], [10.373, 3.712, 5.455], [2.506, 9.462, 10.952], [10.183, 8.895, 5.106], [6.332, 7.223, 13.519], [6.017, 1.236, 12.634], [4.596, 5.583, 12.418], [9.744, 4.655, 22.072], [8.582, 3.152, 16.681], [7.943, 9.991, 18.663], [1.282, 8.574, 19.716], [0.995, 0.52, 22.365], [6.244, 8.429, 23.462], [2.74, 3.182, 23.464], [6.244, 9.903, 22.072], [4.507, 0.847, 20.251], [7.739, 4.676, 18.299], [6.243, 1.93, 21.879], [9.736, 4.178, 18.618], [4.501, 8.471, 19.564], [4.492, 1.886, 23.837], [0.994, 1.891, 23.837], [4.532, 3.327, 20.069], [6.145, 2.016, 19.7], [9.743, 3.184, 23.464], [2.745, 9.905, 22.078], [9.832, 7.412, 19.695], [6.24, 3.181, 23.463], [7.903, 8.592, 20.128], [0.994, 7.139, 23.837], [9.747, 8.433, 23.466], [2.395, 1.11, 16.123], [2.744, 1.933, 21.878], [3.207, 9.721, 15.889], [4.493, 0.519, 22.363], [4.491, 5.767, 22.357], [9.696, 2.485, 19.887], [6.247, 7.179, 21.875], [4.54, 5.988, 20.281], [7.989, 1.886, 23.835], [0.853, 10.189, 18.618], [4.224, 7.57, 16.03], [2.847, 2.08, 19.754], [7.994, 7.136, 23.83], [0.993, 5.772, 22.361], [6.221, 7.48, 19.652], [0.99, 4.333, 23.89], [7.791, 3.312, 19.883], [2.856, 3.515, 18.166], [9.555, 4.633, 14.59], [4.492, 4.327, 23.885], [1.175, 4.709, 18.512], [6.038, 3.462, 17.965], [9.75, 1.935, 21.88], [2.744, 8.431, 23.464], [0.821, 5.635, 15.927], [2.856, 6.032, 18.322], [1.104, 3.306, 19.993], [7.956, 0.8, 20.251], [7.992, 4.328, 23.886], [8.181, 6.096, 19.808], [9.746, 9.905, 22.077], [6.575, 0.888, 18.0], [9.669, 9.014, 18.394], [6.243, 4.652, 22.072], [2.913, 7.384, 19.82], [9.581, 1.215, 18.225], [4.495, 7.134, 23.83], [2.742, 7.182, 21.877], [9.754, 7.185, 21.878], [1.308, 0.989, 14.45], [7.992, 5.767, 22.359], [2.549, 0.777, 18.225], [2.74, 4.655, 22.075], [7.993, 0.517, 22.364], [4.496, 9.576, 23.889], [7.992, 9.577, 23.889], [0.996, 9.581, 23.894], [4.469, 4.709, 18.642], [8.33, 8.614, 14.957], [6.347, 7.583, 15.837], [0.932, 6.003, 20.21], [6.223, 1.707, 15.877], [0.769, 10.285, 16.633], [1.822, 7.832, 16.382], [10.273, 6.875, 14.204], [1.002, 6.799, 16.708], [4.24, 1.937, 15.824], [10.384, 5.724, 14.875], [7.582, 9.626, 14.427], [6.443, 10.027, 15.042], [0.75, 2.512, 16.674], [6.777, 8.524, 17.818], [3.116, 8.392, 16.067], [7.739, 5.492, 16.299], [9.197, 7.346, 12.293], [0.25, 6.682, 17.869], [1.607, 9.08, 13.398], [0.855, 0.856, 20.252], [0.112, 9.867, 14.639], [6.06, 6.018, 18.218]]}, "structure_after_r2SCAN": {"cell_angstrom": [10.5, 10.5, 29.0], "elements": "Si Si Si O O Si O Si O O O O O Si O Si O Si O O O Si O O Si O O O O O Si Si Si O Si Si O Si O O O O Si O Si O O O O O Si Si O O O Si Si O O O Si O O Si O O O O O O O O O O Hf O Hf Hf Hf O O Hf O O O O O O Hf Hf O Hf Hf O O Hf Hf O O Hf Hf Hf O O O Hf O Hf O Hf Hf O O O O O Hf O O Hf O O O O O O O O O O Hf O O O O O Hf O O Hf O O O Hf O Ce O Ce O O O B O B B O O O B O Ce O O O Ce O", "tags": "0111111110000101010111011111001000110011111001111100000000010000100101112111222211211221122121221212212121112212111211221111212112112221212222211111111111111111111111", "positions_angstrom": [[6.223, 4.49, 6.475], [6.189, 4.335, 9.548], [8.418, 2.541, 10.314], [4.128, 2.995, 12.195], [7.201, 3.74, 14.343], [1.286, 5.652, 10.603], [1.03, 4.946, 9.171], [9.806, 2.164, 16.346], [9.068, 1.276, 15.21], [4.187, 0.811, 5.824], [7.568, 8.087, 5.926], [6.368, 3.982, 8.003], [7.666, 4.291, 5.727], [5.157, 7.165, 12.381], [9.73, 7.758, 7.407], [4.598, 1.479, 11.934], [4.166, 2.169, 8.018], [7.446, 0.656, 12.035], [9.373, 4.705, 7.661], [8.621, 1.725, 11.71], [3.742, 0.397, 12.743], [3.034, 9.46, 12.483], [4.89, 8.663, 6.279], [10.417, 5.841, 11.447], [8.35, 4.5, 15.144], [6.985, 5.7, 9.772], [7.984, 7.805, 10.636], [7.048, 10.394, 10.682], [3.679, 10.112, 8.118], [10.27, 10.38, 7.135], [7.502, 0.157, 9.134], [9.988, 9.17, 8.148], [6.169, 7.696, 6.735], [6.127, 0.39, 8.3], [6.694, 7.276, 9.84], [3.943, 4.468, 11.535], [9.416, 6.224, 5.377], [9.2, 7.764, 5.872], [9.666, 3.475, 10.033], [2.368, 4.753, 11.405], [4.05, 8.251, 12.817], [10.519, 8.724, 11.277], [1.336, 8.615, 10.314], [8.571, 9.499, 8.826], [10.389, 3.931, 8.674], [5.429, 7.529, 10.812], [8.347, 1.533, 9.06], [6.972, 3.246, 10.457], [1.922, 7.104, 10.298], [8.124, 10.127, 13.103], [9.216, 4.729, 6.031], [3.746, 9.859, 6.498], [6.428, 7.874, 8.358], [5.076, 3.48, 5.869], [2.205, 9.547, 5.957], [0.645, 10.102, 5.801], [0.906, 2.618, 6.132], [0.977, 9.071, 8.769], [0.717, 1.18, 5.329], [4.667, 4.441, 10.072], [3.995, 2.358, 6.398], [5.842, 6.102, 6.436], [2.51, 2.918, 6.006], [4.596, 0.791, 8.781], [4.549, 1.09, 10.359], [0.59, 2.769, 7.752], [10.373, 3.712, 5.455], [2.536, 9.515, 10.93], [10.183, 8.895, 5.106], [6.437, 7.285, 13.389], [6.107, 1.358, 12.606], [4.614, 5.625, 12.451], [9.779, 4.89, 21.722], [8.626, 3.403, 16.393], [7.984, 10.23, 18.338], [1.291, 8.813, 19.389], [1.03, 0.755, 22.016], [6.279, 8.663, 23.112], [2.775, 3.417, 23.115], [6.279, 10.137, 21.723], [4.559, 1.081, 19.89], [7.792, 4.923, 18.034], [6.278, 2.165, 21.53], [9.772, 4.428, 18.32], [4.49, 8.694, 19.253], [4.527, 2.12, 23.488], [1.029, 2.125, 23.488], [4.566, 3.564, 19.728], [6.193, 2.259, 19.35], [9.779, 3.419, 23.115], [2.78, 10.14, 21.729], [9.871, 7.677, 19.379], [6.276, 3.415, 23.114], [7.948, 8.834, 19.809], [1.029, 7.373, 23.488], [9.782, 8.668, 23.117], [2.463, 1.457, 15.799], [2.779, 2.167, 21.529], [3.251, 10.074, 15.682], [4.529, 0.753, 22.014], [4.526, 6.002, 22.008], [9.754, 2.707, 19.549], [6.282, 7.413, 21.526], [4.572, 6.217, 19.93], [8.025, 2.12, 23.486], [0.901, 10.409, 18.216], [4.242, 7.914, 15.83], [2.897, 2.302, 19.403], [8.03, 7.37, 23.481], [1.028, 6.006, 22.012], [6.224, 7.732, 19.351], [1.025, 4.567, 23.541], [7.837, 3.539, 19.568], [2.925, 3.711, 17.789], [9.749, 4.948, 14.439], [4.527, 4.561, 23.536], [1.213, 4.901, 18.121], [6.091, 3.722, 17.648], [9.785, 2.169, 21.531], [2.78, 8.666, 23.115], [1.078, 5.973, 15.717], [2.871, 6.232, 17.987], [1.164, 3.521, 19.62], [7.999, 1.036, 19.907], [8.027, 4.563, 23.537], [8.184, 6.335, 19.517], [9.781, 10.14, 21.728], [6.66, 1.164, 17.64], [9.697, 9.262, 18.04], [6.278, 4.887, 21.723], [2.904, 7.598, 19.477], [9.618, 1.451, 17.87], [4.53, 7.368, 23.481], [2.778, 7.417, 21.528], [9.79, 7.419, 21.529], [1.439, 1.352, 14.071], [8.028, 6.002, 22.01], [2.576, 1.024, 17.875], [2.776, 4.889, 21.726], [8.029, 0.752, 22.015], [4.531, 9.81, 23.54], [8.027, 9.812, 23.54], [1.031, 9.815, 23.545], [4.501, 4.935, 18.3], [8.332, 8.758, 14.963], [6.369, 7.739, 15.704], [0.978, 6.233, 19.872], [6.333, 1.996, 15.526], [0.723, 10.685, 16.224], [1.906, 8.235, 16.421], [10.392, 7.213, 14.104], [1.119, 7.13, 16.549], [4.339, 2.246, 15.492], [10.578, 6.045, 14.728], [7.634, 9.757, 14.38], [6.504, 10.244, 14.928], [0.776, 2.836, 16.363], [6.741, 8.799, 17.576], [3.161, 8.759, 15.914], [7.853, 5.765, 16.049], [9.161, 7.326, 12.258], [0.236, 6.924, 17.587], [1.766, 9.21, 13.428], [0.863, 1.058, 19.876], [0.151, 10.29, 14.181], [6.081, 6.295, 17.857]]}, "run_times": ["melt and quench of 2 cells with the learned potential PET-MAD, 64 runs (166 atoms): 3,548 to 6,232 s each on 4 vCPUs (AMD EPYC, Intel Xeon).", "r²SCAN relaxation, 127 runs (166 atoms): 503 to 9,206 s each on 16 vCPUs (AMD EPYC, Intel Xeon).", "HSE06 single point, 4 runs (166 atoms): 653 to 1,732 s each on 16 vCPUs (AMD EPYC, Intel Xeon)."]}